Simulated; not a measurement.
{"material": "amorphous Sr₀.₆Ta₀.₄O₁.₆ on monolayer MoS₂", "family": "amorphous insulators on monolayer channels", "design": {"channel": "MoS2", "host": "Sr", "guest": "Ta", "share": 0.4, "nitrogen": 0}, "what": "one cell of amorphous Sr₀.₆Ta₀.₄O₁.₆", "formula": "Sr24Ta16O64", "method": "Quenched from the melt with the learned potential PET-MAD, which also gave the vibrations, and relaxed with its cell in r²SCAN (our DFT code). The gap with vibrations is from one snapshot, so its difference from the gap at rest is noisy. A gap is at Γ. It passes over one filled level for every 20 anions, and up to as many empty ones that are spread over fewer than ten atoms. The optical permittivity is from r²SCAN in VASP.", "check_against_measurements": {"summary": "This method failed its check, against 20 barriers for holes by photoemission on MoS₂ and WS₂ of one or more layers. A change of insulator was 1.31 eV off (root mean square), where 0.5 was allowed and predicting no change gives 1.28. The values were 1.0 eV off, and the worst, one each of TiO₂ and ZnO, 2.5 eV. Three changes of channel on silica were 0.95 eV off, against 0.57. Six conduction edges by internal photoemission were from 0.4 eV too low to 1.4 eV too high. These figures are from before hydrogen was tethered to the anions in the melt. The channel's gap, which the barrier for electrons subtracts, is unchecked, as are the density, the permittivity and the bonds.", "properties": {}}, "caveats": ["By our own rule, a cell is partly crystallised if its cations' strongest Bragg peak is over half a perfect crystal's. Glassy ones have 0.15 to 0.4 of it, and some lie between.", "The hybrid's gaps of these glasses can miss those of real films by about 2 eV either way. Silica's is 9.9 eV against a measured 8.9 (Afanas'ev and Stesmans, 2000)."], "quench_ps": 13.8, "partly_crystallised": false, "density_g_cm3": 5.367, "optical_permittivity_zz": 3.021, "gap_ev": {"r2scan": 4.061, "hse06": 5.024, "dielectric_dependent_pbe0": 6.493, "dielectric_dependent_pbe0_with_vibrations": 6.256}, "cations": {"Sr": {"anions_around": 6.208, "median_bond_angstrom": 2.549}, "Ta": {"anions_around": 5.0, "median_bond_angstrom": 1.902}}, "largest_force_left_ev_angstrom": 0.042, "structure_from_learned_potential": {"lattice_angstrom": [[12.396, 0.0, 0.0], [0.0, 12.396, 0.0], [0.0, 0.0, 12.396]], "sites_fractional": [["O", 0.4559, 0.5967, 0.9236], ["Sr", 0.1918, 0.9467, 0.7421], ["Sr", 0.6492, 0.5654, 0.9176], ["Sr", 0.118, 0.0395, 0.0563], ["O", 0.5136, 0.1355, 0.8916], ["O", 0.9193, 0.4358, 0.0016], ["O", 0.4877, 0.3328, 0.8324], ["Sr", 0.6226, 0.9718, 0.1534], ["Sr", 0.9185, 0.7745, 0.0475], ["Ta", 0.9329, 0.0131, 0.82], ["O", 0.8844, 0.9013, 0.9005], ["O", 0.2912, 0.0614, 0.1528], ["Sr", 0.4695, 0.928, 0.8701], ["Ta", 0.0226, 0.3125, 0.053], ["O", 0.4044, 0.7291, 0.6416], ["O", 0.6022, 0.7805, 0.5393], ["O", 0.594, 0.082, 0.4819], ["O", 0.1969, 0.0989, 0.6217], ["Sr", 0.0282, 0.255, 0.3349], ["O", 0.9963, 0.9523, 0.6986], ["Ta", 0.208, 0.0771, 0.4747], ["Sr", 0.3015, 0.2538, 0.2101], ["O", 0.4712, 0.9592, 0.2891], ["O", 0.8315, 0.1187, 0.7873], ["O", 0.5579, 0.9457, 0.6924], ["Ta", 0.7121, 0.1081, 0.3977], ["O", 0.1128, 0.3548, 0.9347], ["Ta", 0.3676, 0.9369, 0.1853], ["O", 0.2781, 0.8225, 0.2132], ["Sr", 0.6786, 0.1027, 0.6615], ["O", 0.0897, 0.2834, 0.5381], ["O", 0.7521, 0.6926, 0.7038], ["Ta", 0.7657, 0.5498, 0.6653], ["O", 0.6892, 0.2364, 0.3236], ["O", 0.4777, 0.3997, 0.5685], ["O", 0.1212, 0.232, 0.1393], ["O", 0.6001, 0.1595, 0.098], ["Sr", 0.5082, 0.5973, 0.5343], ["O", 0.0381, 0.7746, 0.522], ["O", 0.0174, 0.9285, 0.173], ["O", 0.3301, 0.7768, 0.8607], ["Ta", 0.0106, 0.4063, 0.5727], ["Sr", 0.2147, 0.6718, 0.5727], ["O", 0.8148, 0.1212, 0.5043], ["Ta", 0.1525, 0.7302, 0.8869], ["O", 0.2788, 0.1898, 0.4051], ["Sr", 0.2838, 0.359, 0.5299], ["O", 0.1507, 0.8574, 0.9639], ["O", 0.339, 0.0537, 0.8001], ["Sr", 0.9476, 0.759, 0.699], ["O", 0.0641, 0.0722, 0.8695], ["O", 0.9411, 0.6135, 0.2079], ["Ta", 0.5431, 0.2506, 0.9939], ["O", 0.7987, 0.9086, 0.1272], ["O", 0.488, 0.2006, 0.6619], ["O", 0.2031, 0.3953, 0.3297], ["O", 0.7503, 0.4533, 0.2094], ["O", 0.4175, 0.3096, 0.0495], ["O", 0.2904, 0.2847, 0.7643], ["Sr", 0.7423, 0.4029, 0.396], ["O", 0.5648, 0.7513, 0.7985], ["O", 0.3314, 0.5551, 0.7446], ["O", 0.2065, 0.6068, 0.9554], ["O", 0.3384, 0.5507, 0.4432], ["O", 0.7953, 0.4902, 0.8021], ["Sr", 0.3147, 0.4393, 0.9062], ["Sr", 0.9562, 0.6399, 0.4092], ["Sr", 0.8148, 0.3032, 0.8473], ["Ta", 0.8839, 0.9611, 0.2394], ["O", 0.1498, 0.7537, 0.737], ["O", 0.3265, 0.5523, 0.1969], ["Sr", 0.1198, 0.8469, 0.3392], ["Ta", 0.4042, 0.1876, 0.7816], ["O", 0.9527, 0.368, 0.1848], ["Sr", 0.7739, 0.2523, 0.1482], ["O", 0.8844, 0.1139, 0.2611], ["Sr", 0.4755, 0.9296, 0.4895], ["O", 0.0053, 0.6918, 0.8868], ["O", 0.6977, 0.5289, 0.5297], ["O", 0.2776, 0.9451, 0.4575], ["Sr", 0.3504, 0.69, 0.0662], ["Ta", 0.2495, 0.5381, 0.3224], ["O", 0.9267, 0.2107, 0.0055], ["Sr", 0.0018, 0.5035, 0.8461], ["O", 0.4533, 0.891, 0.0684], ["O", 0.1286, 0.4966, 0.5773], ["O", 0.9705, 0.358, 0.7136], ["O", 0.9112, 0.5559, 0.6188], ["O", 0.7244, 0.9811, 0.3163], ["O", 0.0753, 0.0514, 0.4106], ["Ta", 0.5533, 0.3736, 0.6933], ["O", 0.6876, 0.3132, 0.6768], ["O", 0.5918, 0.5197, 0.7208], ["O", 0.6629, 0.3407, 0.9785], ["Sr", 0.1095, 0.2261, 0.7535], ["Ta", 0.415, 0.6725, 0.7873], ["Sr", 0.9246, 0.9544, 0.5187], ["O", 0.9302, 0.4151, 0.4429], ["O", 0.7931, 0.6141, 0.0407], ["O", 0.9107, 0.8604, 0.3488], ["Ta", 0.6456, 0.8221, 0.6741], ["O", 0.146, 0.6438, 0.3497], ["O", 0.7733, 0.9025, 0.6583], ["Ta", 0.8623, 0.5143, 0.1309]]}, "structure_after_r2scan": {"lattice_angstrom": [[12.275, -0.105, 0.406], [-0.105, 12.431, -0.108], [0.406, -0.108, 12.226]], "sites_fractional": [["O", 0.4508, 0.5833, 0.9308], ["Sr", 0.2088, 0.9633, 0.7171], ["Sr", 0.6409, 0.5379, 0.9529], ["Sr", 0.1057, 0.0358, 0.058], ["O", 0.4883, 0.117, 0.909], ["O", 0.909, 0.4391, 0.0199], ["O", 0.5422, 0.2916, 0.824], ["Sr", 0.5945, 0.9737, 0.1506], ["Sr", 0.8855, 0.7759, 0.0175], ["Ta", 0.946, 0.0212, 0.8085], ["O", 0.8743, 0.9117, 0.8801], ["O", 0.2675, 0.0408, 0.1643], ["Sr", 0.4585, 0.9128, 0.8661], ["Ta", 0.0182, 0.3163, 0.0673], ["O", 0.3927, 0.6519, 0.6379], ["O", 0.5845, 0.8081, 0.5485], ["O", 0.6145, 0.0981, 0.5036], ["O", 0.2004, 0.1384, 0.6357], ["Sr", 0.0101, 0.2543, 0.3556], ["O", 0.0108, 0.961, 0.6819], ["Ta", 0.2176, 0.0996, 0.4888], ["Sr", 0.2981, 0.231, 0.2154], ["O", 0.4419, 0.9449, 0.2963], ["O", 0.8616, 0.1391, 0.7784], ["O", 0.6116, 0.9521, 0.7415], ["Ta", 0.725, 0.1115, 0.3923], ["O", 0.111, 0.3684, 0.9487], ["Ta", 0.3408, 0.9175, 0.1947], ["O", 0.2532, 0.7976, 0.2203], ["Sr", 0.719, 0.094, 0.6607], ["O", 0.102, 0.2977, 0.5359], ["O", 0.7556, 0.7044, 0.7132], ["Ta", 0.7593, 0.5518, 0.6796], ["O", 0.6887, 0.24, 0.3331], ["O", 0.5186, 0.4294, 0.5395], ["O", 0.1136, 0.2283, 0.1415], ["O", 0.6017, 0.1565, 0.0947], ["Sr", 0.527, 0.6205, 0.492], ["O", 0.0263, 0.7655, 0.4929], ["O", 0.9813, 0.9099, 0.1461], ["O", 0.3406, 0.7448, 0.8432], ["Ta", 0.0207, 0.416, 0.5857], ["Sr", 0.2085, 0.6838, 0.5317], ["O", 0.838, 0.1275, 0.4868], ["Ta", 0.1674, 0.7383, 0.8603], ["O", 0.3196, 0.1878, 0.4144], ["Sr", 0.3076, 0.3713, 0.5199], ["O", 0.1793, 0.8603, 0.9491], ["O", 0.3906, 0.0388, 0.7314], ["Sr", 0.9527, 0.7643, 0.6868], ["O", 0.0754, 0.0684, 0.8676], ["O", 0.9409, 0.6277, 0.2167], ["Ta", 0.543, 0.2438, 0.9921], ["O", 0.7609, 0.8895, 0.1223], ["O", 0.4455, 0.2625, 0.6516], ["O", 0.2191, 0.3777, 0.3305], ["O", 0.7508, 0.4648, 0.2517], ["O", 0.4222, 0.3056, 0.0605], ["O", 0.2967, 0.2385, 0.8478], ["Sr", 0.7183, 0.394, 0.448], ["O", 0.5523, 0.7513, 0.7813], ["O", 0.4041, 0.4681, 0.7526], ["O", 0.1925, 0.6019, 0.9212], ["O", 0.3528, 0.5613, 0.3968], ["O", 0.7941, 0.5103, 0.8236], ["Sr", 0.3075, 0.4306, 0.9477], ["Sr", 0.9128, 0.6141, 0.4308], ["Sr", 0.8149, 0.3199, 0.8504], ["Ta", 0.8491, 0.9468, 0.2286], ["O", 0.164, 0.7701, 0.7105], ["O", 0.2907, 0.5287, 0.1503], ["Sr", 0.0613, 0.7761, 0.2831], ["Ta", 0.4181, 0.179, 0.7818], ["O", 0.95, 0.3754, 0.2024], ["Sr", 0.7615, 0.2655, 0.1523], ["O", 0.8617, 0.0997, 0.2571], ["Sr", 0.4768, 0.9643, 0.4915], ["O", 0.0123, 0.7111, 0.8702], ["O", 0.7249, 0.5731, 0.5259], ["O", 0.2741, 0.9634, 0.509], ["Sr", 0.3292, 0.6895, 0.048], ["Ta", 0.2477, 0.521, 0.2989], ["O", 0.9224, 0.2174, 0.0121], ["Sr", 0.0059, 0.5188, 0.8634], ["O", 0.4313, 0.8773, 0.072], ["O", 0.1421, 0.5075, 0.5873], ["O", 0.9811, 0.3692, 0.7305], ["O", 0.9146, 0.5574, 0.6354], ["O", 0.6918, 0.9822, 0.3144], ["O", 0.093, 0.0809, 0.4115], ["Ta", 0.5327, 0.3986, 0.6866], ["O", 0.697, 0.3885, 0.6625], ["O", 0.5899, 0.549, 0.7334], ["O", 0.6628, 0.3436, 0.995], ["Sr", 0.1154, 0.2431, 0.7809], ["Ta", 0.4444, 0.6379, 0.7785], ["Sr", 0.9519, 0.9547, 0.4954], ["O", 0.9264, 0.411, 0.467], ["O", 0.7772, 0.6106, 0.0678], ["O", 0.8788, 0.8584, 0.3412], ["Ta", 0.6638, 0.8271, 0.6709], ["O", 0.1305, 0.6037, 0.3464], ["O", 0.7927, 0.9023, 0.6216], ["Ta", 0.857, 0.5211, 0.1538]]}, "run_times": ["r²SCAN and HSE06 on the channel in our DFT code, 2 runs (3 to 12 atoms): 8 to 30 s each on 16 vCPUs (AMD EPYC, Intel Xeon).", "melt, quench and vibrations of the glass with PET-MAD, 6 runs (104 atoms): 2,223 to 2,954 s each on 4 vCPUs (AMD EPYC).", "r²SCAN relaxation of the glass in our DFT code, 6 runs (104 atoms): 167 to 684 s each on 16 vCPUs (AMD EPYC).", "levels of the glass in our DFT code, once with HSE06 and twice with dielectric-dependent PBE0, 6 runs (104 atoms): 292 to 450 s each on 16 vCPUs (AMD EPYC).", "melt and quench of the film with PET-MAD, 16 runs (116 atoms): 788 to 2,060 s each on 4 vCPUs (AMD EPYC, Intel Xeon).", "relaxation of the sheet on the film with PET-MAD and D3, 16 runs (152 atoms): 304 to 1,054 s each on 4 vCPUs (AMD EPYC, Intel Xeon).", "r²SCAN+rVV10 relaxation of the stack in our DFT code, 16 runs (152 atoms): 74 to 151 s each on 16 vCPUs (AMD EPYC, Intel Xeon)."]}